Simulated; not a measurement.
{"formula": "Ge2ON2", "space_group": "Cmc2_1", "property": "point defect", "of": {"defect": "O on N's site"}, "method": {"name": "HSE06 supercell at one k-point, with the atoms held where r²SCAN left them after a search in PBEsol, and corrected for its size", "program": "VASP 6.6.1, with our DFT code for the band gap and the permittivities, and pydefect 0.10.1 for the correction", "known_error": "This sort of defect wasn't checked systematically, but donors' levels deeper than 0.1 eV were 0.3 eV from measured ones on average, and anion vacancies' 0.5 eV."}, "notes": ["Charges from +1 to −1 were calculated, in a supercell of 60 atoms whose images lie 9.8 Å apart. There, at one mean-value k-point, away from Γ, VASP relaxed twelve defect structures with PBEsol, and then, with r²SCAN, the best at each charge that the defect held. A relaxation stops, often at its first step in the second functional, once it is predicted to gain under 4 meV more in the first or 8 meV in the second, and that gain is counted. One that runs out of steps may have up to 50 meV left. The size correction (after Kumagai and Oba) uses a static permittivity of 6.6 to 7.6 by axis.", "Only the nearest neighbours are listed, so longer bonds may be left out.", "The remaining notes are on the crystal's structure and ground state.", "The gap in r²SCAN is typically 20 to 30% too narrow, by our tests."], "caution": "Some of these results are doubtful; see the notes after them.", "values": {"host_band_gap_eV": 4.43, "stable_charges": null, "transition_levels": [{"charges": "+1/-1", "above_valence_band_eV": null, "below_conduction_band_eV": null}]}, "structure": {"cell": {"a": 9.33, "b": 5.775, "c": 5.124}, "sites": [["Ge", "8b", 0.1751, 0.1542, 0], ["O", "4a", 0, 0.2404, 0.0817], ["N", "8b", 0.2083, 0.1283, 0.6508]], "relaxed_in": "r²SCAN", "starting_structure": "a measured one from the Crystallography Open Database"}, "ground_state": {"method": "r²SCAN", "program": "our DFT code", "energy_above_hull_meV_per_atom": 4, "magnetic_order": "none"}, "notes_on_the_results": {"notes": ["VASP then ran HSE06 on four of the defect's structures and on the perfect cell, with the atoms held. Those are the states that were stable in r²SCAN or might become so, and the hybrid hasn't tested any other charge. The valence-band top is the perfect cell's highest level, moved by r²SCAN's step from its k-point to the true top, and the gap of 4.4 eV is HSE06's by our DFT code.", "As the Fermi level rises through the gap, the defect's charge seems to go from +1 to −1. (+1/−1) isn't settled: at a charge of 0, the study in r²SCAN, with self-interaction taken out, traps its electron, and the hybrid binds it less than that study does, and by under 0.6 eV if at all, on a structure from that study. Whatever that state's energy, the charges +1 and −1 cross 3.91 eV above the valence-band top and 0.52 eV below the conduction-band bottom, so the donor level is at least that deep. The charge of −1 may not be stable at all, since the state at a charge of 0 may lie lower.", "Counting from the valence-band top, the study from r²SCAN's energies, in the same gap, has (+1/0) at 3.64 eV; (0/−1) unsettled at 3.96 eV. That study's energy at a charge of 0 isn't plain r²SCAN's, whose self-interaction tends to spread a carrier. The trapped electron's energy is taken from its orbital, as calculated in the same structure without that carrier. Not all of that study's levels are settled.", "At a charge of +1, it has 3 Ge at 1.88 to 1.91 Å, where N had 3 Ge at 1.83 Å. At a charge of −1, it has 2 Ge at 1.80 to 1.89 Å, where N had 3 Ge at 1.83 Å (of which 1 Ge is now 2.71 Å away), and lies 1.1 Å off the site.", "With self-interaction taken out, the study in r²SCAN traps an electron 0.79 eV from the conduction-band bottom, at a charge of 0. Methods can differ by half an eV or more on such a carrier, even on one structure.", "These further numbers aren't settled. A state at a charge of 0 isn't counted, since a carrier is bound less than in r²SCAN with its self-interaction taken out. If it is counted, then by HSE06's own states, at +1, 0 and −1, the metastable (+1/0) lies 0.33 eV below the conduction-band bottom.", "HSE06 often makes so wide a gap too narrow, by a few tenths of an eV or, in the widest, by over 2 eV, so levels may lie further from one edge or both than is given, and one just inside the true gap may be missed.", "The remaining notes are on the crystal's structure and ground state.", "Only estimates put some other structures of this formula higher, so one may still be lower. They rest partly on a stored DFT result in VASP's r²SCAN, shifted by a fit to the scale of our DFT code's r²SCAN, and partly on structures that a learned potential relaxed, and DFT didn't."]}, "run_times": {"this_property": ["Our DFT code, r²SCAN single point (10 atoms, 72 k-points): 11 s on 4 vCPUs (AMD EPYC).", "Our DFT code, HSE06 single point with band energies (10 atoms, 48 k-points, bands at 2 k-points): 41 s on 16 vCPUs (AMD EPYC).", "Our DFT code, r²SCAN single point with band energies (10 atoms, 180 k-points, bands at 4 k-points): 15 s on 4 vCPUs (AMD EPYC).", "Our DFT code, r²SCAN DFPT Γ-point phonons, permittivity and Born charges with their ground state (10 atoms, 72 k-points, further k-points of its own for the field's response): 11 s on 16 vCPUs (AMD EPYC).", "pydefect, finite-size charge corrections, 17 runs: 2 to 4 s each on 4 vCPUs, summing to 41 s.", "Its runs, timed or not, include those on the perfect crystal, and the semilocal search for the defect's structures."]}}